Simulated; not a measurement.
{"material": "amorphous Zn₀.₆Ho₀.₄O₁.₂ on monolayer MoSe₂", "family": "amorphous insulators on monolayer channels", "design": {"channel": "MoSe2", "host": "Zn", "guest": "Ho", "share": 0.4, "nitrogen": 0}, "what": "one periodic stack of amorphous Zn₀.₆Ho₀.₄O₁.₂ and monolayer MoSe₂, with two interfaces", "formula": "Ho26Mo12Zn39H8O82Se24", "method": "A stack is periodic, with one perfect trigonal prismatic sheet of 12 formula units between the two faces of a film of the insulator. The film was melted and quenched alone by the learned potential PET-MAD, with every mass set to 25 u, and four hydrogens on each face, which extra anions balance (two H₂O in an oxide). Restraints kept it within 21 Å, the anions apart, and each hydrogen on an anion near its face. That potential, with D3's dispersion, laid the sheet on the film and set the stack's height. Then r²SCAN+rVV10 relaxed its atoms for up to about eight steps at Γ, and r²SCAN at one other k-point lined up the sheet and the film's middle by the potentials at their atoms. The insulator's edges are medians over 6 cells of the glass alone, which PET-MAD quenched and r²SCAN relaxed. They are from PBE0 with 1/ε∞ of exact exchange, in one snapshot of PET-MAD's zero-point and 300 K vibrations. The sheet is cut from the 2H crystal, as r²SCAN+rVV10 relaxes that. Its edges are the free sheet's in HSE06, each moved as spin–orbit coupling moves r²SCAN's. The code is our DFT code, but for the crystal, the spin–orbit shifts and the glass's ε∞, which are VASP's.", "check_against_measurements": {"summary": "This method failed its check, against 20 barriers for holes by photoemission on MoS₂ and WS₂ of one or more layers. A change of insulator was 1.31 eV off (root mean square), where 0.5 was allowed and predicting no change gives 1.28. The values were 1.0 eV off, and the worst, one each of TiO₂ and ZnO, 2.5 eV. Three changes of channel on silica were 0.95 eV off, against 0.57. Six conduction edges by internal photoemission were from 0.4 eV too low to 1.4 eV too high. These figures are from before hydrogen was tethered to the anions in the melt. The channel's gap, which the barrier for electrons subtracts, is unchecked, as are the density, the permittivity and the bonds.", "properties": {}}, "known_limit": "Where our DFT code holds a lanthanide's 4f shell in the core, it uses pslibrary's PAW files with an added f projector. That projector was set by agreement with VASP, so a repeat in VASP isn't wholly independent.", "caveats": ["The barriers rest on the dipoles of the film's faces, which the potential and the assumed amount of hydrogen set, and the standard errors leave that out. The potential feels no long-range field, and nothing keeps a film unpolarised. So a stack's barriers are for the film's middle, between faces whose own can differ by 2 eV. An insulator that is grown on a sheet may meet it quite differently, and its screening of the sheet's gap isn't included.", "A stack has a gap if r²SCAN gives it over 0.3 eV at its one k-point. The others are averaged in, and the mean is unsound if they are the majority.", "The learned potential treated Ho as Y. DFT has Ho with its 4f shell in the core, so the edges leave out any 4f levels.", "By our own rule, a cell is partly crystallised if its cations' strongest Bragg peak is over half a perfect crystal's. Glassy ones have 0.15 to 0.4 of it, and some lie between.", "The hybrid's gaps of these glasses can miss those of real films by about 2 eV either way. Silica's is 9.9 eV against a measured 8.9 (Afanas'ev and Stesmans, 2000).", "The quick quench leaves defects in some films, such as molecules of water, or silicon with under four anions."], "this_stack": {"electron_barrier_ev": 1.657, "hole_barrier_ev": 0.694, "r2scan_gap_at_one_k_point_ev": 1.374}, "mean_of_all_stacks": {"electron_barrier_ev": 1.346, "hole_barrier_ev": 1.004, "percent_with_a_gap": 100.0}, "partly_crystallised": false, "strongest_bragg_peak_of_the_cations": 0.164, "closest_pair_across_without_hydrogen": {"atoms": "Se–O", "angstrom": 2.82}, "hydrogens_on_no_anion": 0, "oxygens_with_two_or_more_hydrogens": 0, "quench_ps": 16.2, "structure_from_learned_potential": {"lattice_angstrom": [[11.46, 0.0, 0.0], [-5.73, 9.924, 0.0], [0.0, 0.0, 25.666]], "sites_fractional": [["Mo", 0.1723, 0.6819, 0.0558], ["Se", 0.8394, 0.349, 0.991], ["Se", 0.8388, 0.351, 0.1183], ["Mo", 0.3395, 0.0146, 0.0559], ["Se", 0.0072, 0.683, 0.9906], ["Se", 0.0052, 0.6815, 0.1202], ["Mo", 0.1714, 0.1805, 0.0567], ["Se", 0.8395, 0.848, 0.9905], ["Se", 0.8396, 0.8491, 0.1206], ["Mo", 0.3385, 0.5141, 0.0563], ["Se", 0.0062, 0.1813, 0.9909], ["Se", 0.0036, 0.181, 0.1202], ["Mo", 0.5044, 0.85, 0.0561], ["Se", 0.1736, 0.5147, 0.9911], ["Se", 0.1707, 0.514, 0.1202], ["Mo", 0.507, 0.348, 0.0554], ["Se", 0.1726, 0.0154, 0.9915], ["Se", 0.1718, 0.0136, 0.1201], ["Mo", 0.675, 0.6829, 0.0557], ["Se", 0.3367, 0.3453, 0.9926], ["Se", 0.3418, 0.3487, 0.12], ["Mo", 0.8389, 0.014, 0.0552], ["Se", 0.5055, 0.6841, 0.9938], ["Se", 0.5081, 0.6828, 0.1195], ["Mo", 0.6715, 0.1815, 0.0549], ["Se", 0.3384, 0.8482, 0.9911], ["Se", 0.3377, 0.8481, 0.1207], ["Mo", 0.8398, 0.5175, 0.0547], ["Se", 0.5049, 0.1808, 0.9903], ["Se", 0.5068, 0.1819, 0.1205], ["Mo", 0.0053, 0.8477, 0.0557], ["Se", 0.6717, 0.5155, 0.9905], ["Se", 0.6733, 0.5155, 0.1201], ["Mo", 0.0057, 0.3481, 0.0553], ["Se", 0.6718, 0.0143, 0.9907], ["Se", 0.6723, 0.0152, 0.1192], ["O", 0.4546, 0.5091, 0.9032], ["O", 0.7811, 0.3644, 0.4112], ["Zn", 0.9466, 0.5883, 0.6235], ["Ho", 0.663, 0.2075, 0.2817], ["Zn", 0.3613, 0.0143, 0.6829], ["O", 0.3649, 0.6433, 0.2257], ["Ho", 0.0816, 0.391, 0.5696], ["Ho", 0.5117, 0.8585, 0.8169], ["Ho", 0.8176, 0.4877, 0.797], ["Ho", 0.9729, 0.879, 0.4899], ["Zn", 0.657, 0.8792, 0.4762], ["O", 0.9469, 0.5933, 0.3377], ["O", 0.3487, 0.5193, 0.4062], ["Ho", 0.1204, 0.8912, 0.6008], ["O", 0.1894, 0.3483, 0.5069], ["O", 0.9511, 0.4171, 0.6268], ["O", 0.238, 0.0971, 0.8039], ["O", 0.6636, 0.4032, 0.2948], ["O", 0.6378, 0.7814, 0.7519], ["Zn", 0.5685, 0.0305, 0.5127], ["Zn", 0.4562, 0.2348, 0.5921], ["Ho", 0.7016, 0.6342, 0.5703], ["O", 0.0299, 0.6358, 0.793], ["Zn", 0.1832, 0.1756, 0.5114], ["O", 0.4229, 0.6526, 0.6564], ["O", 0.1678, 0.7568, 0.2597], ["O", 0.8712, 0.2707, 0.3197], ["Zn", 0.3606, 0.4746, 0.2333], ["Zn", 0.24, 0.6458, 0.2787], ["Ho", 0.5535, 0.1491, 0.4034], ["O", 0.0014, 0.0916, 0.295], ["O", 0.3142, 0.6734, 0.8624], ["Zn", 0.2992, 0.9907, 0.4669], ["O", 0.7459, 0.8339, 0.6387], ["O", 0.0926, 0.7267, 0.6568], ["O", 0.9545, 0.1464, 0.6496], ["O", 0.1556, 0.5911, 0.4319], ["Zn", 0.8805, 0.907, 0.2783], ["O", 0.2545, 0.8787, 0.7368], ["O", 0.4925, 0.132, 0.4878], ["O", 0.6582, 0.5028, 0.4972], ["O", 0.6734, 0.0192, 0.6913], ["Ho", 0.8629, 0.9718, 0.7098], ["O", 0.5113, 0.3435, 0.4094], ["O", 0.9355, 0.7351, 0.5593], ["O", 0.2593, 0.2944, 0.7136], ["O", 0.3592, 0.9404, 0.4039], ["Ho", 0.3782, 0.7458, 0.4125], ["O", 0.1297, 0.4799, 0.7251], ["O", 0.5385, 0.4851, 0.7215], ["Zn", 0.4666, 0.3217, 0.3309], ["Zn", 0.798, 0.8245, 0.8368], ["O", 0.1126, 0.9043, 0.3447], ["Zn", 0.5599, 0.8866, 0.3035], ["Ho", 0.4036, 0.2801, 0.7674], ["O", 0.9028, 0.9544, 0.4078], ["O", 0.9986, 0.2776, 0.4172], ["Zn", 0.5948, 0.178, 0.8414], ["O", 0.7358, 0.6269, 0.8252], ["Ho", 0.9417, 0.3094, 0.6967], ["O", 0.51, 0.99, 0.2514], ["O", 0.4654, 0.1523, 0.3256], ["Zn", 0.8069, 0.4935, 0.4682], ["Zn", 0.3974, 0.4642, 0.6626], ["Zn", 0.0598, 0.0351, 0.8171], ["Zn", 0.4525, 0.5975, 0.7544], ["O", 0.7772, 0.8471, 0.5183], ["O", 0.3857, 0.4509, 0.805], ["O", 0.1684, 0.0587, 0.4538], ["O", 0.3713, 0.268, 0.5331], ["Ho", 0.0913, 0.6576, 0.5029], ["O", 0.6857, 0.0815, 0.8059], ["Zn", 0.6696, 0.5837, 0.2886], ["O", 0.8114, 0.206, 0.2215], ["Zn", 0.7508, 0.4771, 0.3616], ["Ho", 0.8364, 0.0094, 0.5808], ["Ho", 0.2635, 0.6984, 0.6894], ["O", 0.6335, 0.8077, 0.8703], ["O", 0.2577, 0.0463, 0.2473], ["Zn", 0.5806, 0.0419, 0.6298], ["Ho", 0.9018, 0.1899, 0.8349], ["Ho", 0.1582, 0.1681, 0.6463], ["O", 0.5798, 0.3357, 0.8235], ["O", 0.3623, 0.7023, 0.7638], ["O", 0.8791, 0.2083, 0.548], ["O", 0.7095, 0.0768, 0.4509], ["O", 0.1166, 0.3907, 0.8328], ["Zn", 0.7474, 0.8006, 0.3754], ["Zn", 0.1625, 0.5816, 0.7992], ["O", 0.5011, 0.6127, 0.5347], ["O", 0.6205, 0.9603, 0.5705], ["O", 0.2049, 0.6145, 0.5611], ["Ho", 0.0271, 0.7841, 0.7315], ["Zn", 0.3065, 0.445, 0.3371], ["O", 0.497, 0.1776, 0.7203], ["O", 0.1515, 0.4621, 0.3089], ["Zn", 0.296, 0.4861, 0.864], ["Zn", 0.1807, 0.4241, 0.4439], ["O", 0.8408, 0.7317, 0.2628], ["Ho", 0.3123, 0.9363, 0.3118], ["Zn", 0.3728, 0.4328, 0.5547], ["O", 0.4544, 0.8346, 0.4907], ["O", 0.9477, 0.6914, 0.4502], ["Zn", 0.9921, 0.7099, 0.2737], ["Ho", 0.5464, 0.5541, 0.4352], ["Ho", 0.1113, 0.0764, 0.3753], ["Zn", 0.7051, 0.6546, 0.7477], ["O", 0.8208, 0.594, 0.7197], ["Ho", 0.0108, 0.274, 0.2599], ["O", 0.379, 0.7744, 0.3278], ["O", 0.0365, 0.9496, 0.6755], ["Ho", 0.4253, 0.7429, 0.5689], ["O", 0.5165, 0.4296, 0.6171], ["O", 0.2375, 0.3738, 0.6125], ["Zn", 0.0086, 0.7476, 0.3826], ["Zn", 0.5889, 0.813, 0.6776], ["O", 0.7287, 0.8983, 0.3155], ["O", 0.4725, 0.493, 0.2913], ["O", 0.0532, 0.0389, 0.5613], ["Ho", 0.8193, 0.0906, 0.3738], ["O", 0.7674, 0.4969, 0.6054], ["Zn", 0.1687, 0.3485, 0.7634], ["O", 0.1995, 0.3113, 0.2231], ["Zn", 0.8716, 0.251, 0.476], ["O", 0.441, 0.9947, 0.8448], ["O", 0.6997, 0.6158, 0.3711], ["Ho", 0.6551, 0.4001, 0.675], ["O", 0.8086, 0.3251, 0.8599], ["O", 0.921, 0.0203, 0.86], ["O", 0.968, 0.1753, 0.7578], ["O", 0.9235, 0.8765, 0.7749], ["O", 0.6172, 0.2219, 0.6108], ["O", 0.2991, 0.0897, 0.6282], ["O", 0.9152, 0.442, 0.5131], ["O", 0.3952, 0.8834, 0.64], ["Zn", 0.5607, 0.4897, 0.8492], ["O", 0.6302, 0.0625, 0.3455], ["O", 0.5869, 0.764, 0.4165], ["Zn", 0.3053, 0.9755, 0.8006], ["O", 0.1846, 0.8737, 0.52], ["O", 0.7816, 0.3331, 0.734], ["Zn", 0.644, 0.1379, 0.7383], ["O", 0.2658, 0.2564, 0.3339], ["Zn", 0.2107, 0.1772, 0.2629], ["Zn", 0.793, 0.3335, 0.5754], ["Ho", 0.9963, 0.4463, 0.3702], ["Zn", 0.5128, 0.3112, 0.4849], ["H", 0.4834, 0.9515, 0.2172], ["H", 0.3349, 0.6545, 0.192], ["H", 0.2118, 0.9912, 0.2176], ["H", 0.7785, 0.1584, 0.1891], ["H", 0.5049, 0.604, 0.9118], ["H", 0.8222, 0.3581, 0.8953], ["H", 0.2826, 0.692, 0.8944], ["H", 0.6618, 0.8549, 0.9031]]}, "structure_after_r2scan": {"lattice_angstrom": [[11.46, 0.0, 0.0], [-5.73, 9.924, 0.0], [0.0, 0.0, 25.666]], "sites_fractional": [["Mo", 0.1541, 0.7406, 0.0501], ["Se", 0.8216, 0.4087, 0.9858], ["Se", 0.8204, 0.4059, 0.1147], ["Mo", 0.3209, 0.0733, 0.0497], ["Se", 0.9875, 0.7405, 0.9853], ["Se", 0.9887, 0.7412, 0.1156], ["Mo", 0.1539, 0.2387, 0.0503], ["Se", 0.8215, 0.9061, 0.9853], ["Se", 0.821, 0.9072, 0.1149], ["Mo", 0.3211, 0.5731, 0.0497], ["Se", 0.988, 0.2396, 0.9846], ["Se", 0.9884, 0.2392, 0.1144], ["Mo", 0.4866, 0.9064, 0.049], ["Se", 0.1537, 0.5731, 0.9852], ["Se", 0.1535, 0.5731, 0.1144], ["Mo", 0.4885, 0.4069, 0.0495], ["Se", 0.154, 0.073, 0.9849], ["Se", 0.155, 0.0732, 0.1152], ["Mo", 0.6545, 0.7399, 0.0499], ["Se", 0.319, 0.4043, 0.9855], ["Se", 0.3225, 0.407, 0.1142], ["Mo", 0.821, 0.0732, 0.0494], ["Se", 0.487, 0.7392, 0.9852], ["Se", 0.4884, 0.7415, 0.114], ["Mo", 0.6537, 0.2402, 0.0492], ["Se", 0.3195, 0.9062, 0.9845], ["Se", 0.3212, 0.9069, 0.1146], ["Mo", 0.8221, 0.5748, 0.0508], ["Se", 0.4872, 0.24, 0.9843], ["Se", 0.4879, 0.24, 0.1145], ["Mo", 0.9882, 0.907, 0.0502], ["Se", 0.6565, 0.5739, 0.9856], ["Se", 0.6539, 0.5734, 0.1152], ["Mo", 0.9874, 0.4057, 0.0499], ["Se", 0.6543, 0.0733, 0.9841], ["Se", 0.6526, 0.0726, 0.1133], ["O", 0.482, 0.5451, 0.8996], ["O", 0.7849, 0.3461, 0.4148], ["Zn", 0.9516, 0.5776, 0.6224], ["Ho", 0.6711, 0.1935, 0.2862], ["Zn", 0.3661, 0.0013, 0.6842], ["O", 0.3504, 0.6102, 0.2235], ["Ho", 0.086, 0.3793, 0.571], ["Ho", 0.5167, 0.8501, 0.815], ["Ho", 0.8209, 0.4771, 0.7966], ["Ho", 0.9781, 0.8629, 0.4935], ["Zn", 0.6573, 0.858, 0.48], ["O", 0.9487, 0.5753, 0.3419], ["O", 0.3528, 0.502, 0.4079], ["Ho", 0.1235, 0.878, 0.603], ["O", 0.1912, 0.3325, 0.509], ["O", 0.9581, 0.4059, 0.6288], ["O", 0.2432, 0.0874, 0.806], ["O", 0.6674, 0.3851, 0.2987], ["O", 0.6451, 0.7706, 0.7535], ["Zn", 0.5695, 0.0117, 0.5135], ["Zn", 0.46, 0.2208, 0.5943], ["Ho", 0.7039, 0.6164, 0.5712], ["O", 0.0316, 0.6247, 0.7933], ["Zn", 0.1865, 0.16, 0.5129], ["O", 0.4266, 0.6395, 0.6567], ["O", 0.1711, 0.741, 0.263], ["O", 0.8745, 0.2505, 0.3236], ["Zn", 0.355, 0.4467, 0.2347], ["Zn", 0.243, 0.6283, 0.281], ["Ho", 0.5574, 0.1345, 0.4059], ["O", 0.0048, 0.0737, 0.2976], ["O", 0.3195, 0.6716, 0.8601], ["Zn", 0.3015, 0.9728, 0.4687], ["O", 0.7507, 0.8241, 0.641], ["O", 0.0978, 0.7143, 0.658], ["O", 0.9586, 0.1319, 0.651], ["O", 0.1614, 0.5769, 0.4324], ["Zn", 0.8817, 0.8887, 0.2826], ["O", 0.2565, 0.8637, 0.7377], ["O", 0.4941, 0.1151, 0.4894], ["O", 0.6629, 0.4889, 0.4987], ["O", 0.6799, 0.0072, 0.6925], ["Ho", 0.8686, 0.9598, 0.7096], ["O", 0.5168, 0.3282, 0.4114], ["O", 0.9376, 0.7212, 0.5632], ["O", 0.2643, 0.2801, 0.7145], ["O", 0.3648, 0.9235, 0.4055], ["Ho", 0.3828, 0.7283, 0.4141], ["O", 0.1339, 0.4676, 0.726], ["O", 0.5425, 0.4723, 0.723], ["Zn", 0.4674, 0.3024, 0.3329], ["Zn", 0.7987, 0.8134, 0.8324], ["O", 0.1182, 0.8861, 0.3472], ["Zn", 0.5664, 0.8745, 0.3077], ["Ho", 0.4072, 0.2664, 0.7684], ["O", 0.9075, 0.9391, 0.4102], ["O", 0.9998, 0.2614, 0.4201], ["Zn", 0.6017, 0.1687, 0.84], ["O", 0.7414, 0.6163, 0.8246], ["Ho", 0.9472, 0.2973, 0.6974], ["O", 0.52, 0.9789, 0.2546], ["O", 0.4698, 0.1344, 0.3286], ["Zn", 0.8136, 0.4781, 0.4721], ["Zn", 0.4004, 0.4502, 0.6632], ["Zn", 0.0627, 0.0258, 0.8163], ["Zn", 0.458, 0.5837, 0.7552], ["O", 0.782, 0.8301, 0.5211], ["O", 0.3897, 0.4366, 0.8069], ["O", 0.1703, 0.041, 0.4556], ["O", 0.3749, 0.2537, 0.535], ["Ho", 0.1021, 0.6442, 0.5037], ["O", 0.6926, 0.071, 0.8062], ["Zn", 0.6713, 0.5644, 0.2918], ["O", 0.8251, 0.2147, 0.2232], ["Zn", 0.7522, 0.4596, 0.3662], ["Ho", 0.84, 0.9944, 0.5823], ["Ho", 0.2676, 0.685, 0.6896], ["O", 0.64, 0.8056, 0.8699], ["O", 0.2612, 0.025, 0.2496], ["Zn", 0.5849, 0.0265, 0.6305], ["Ho", 0.9081, 0.1815, 0.8336], ["Ho", 0.1614, 0.1539, 0.6473], ["O", 0.5847, 0.3267, 0.824], ["O", 0.371, 0.6916, 0.7626], ["O", 0.88, 0.1951, 0.5516], ["O", 0.7124, 0.0595, 0.4537], ["O", 0.1232, 0.3833, 0.8338], ["Zn", 0.7516, 0.7836, 0.3792], ["Zn", 0.1626, 0.5685, 0.7992], ["O", 0.5051, 0.5982, 0.5363], ["O", 0.6238, 0.9427, 0.5713], ["O", 0.2109, 0.6005, 0.5632], ["Ho", 0.031, 0.7703, 0.7314], ["Zn", 0.309, 0.4258, 0.3392], ["O", 0.501, 0.1667, 0.7218], ["O", 0.152, 0.4427, 0.3116], ["Zn", 0.3059, 0.4863, 0.8631], ["Zn", 0.1839, 0.4065, 0.4452], ["O", 0.8426, 0.7143, 0.266], ["Ho", 0.3188, 0.9202, 0.3152], ["Zn", 0.3742, 0.4178, 0.5559], ["O", 0.4519, 0.8147, 0.4927], ["O", 0.953, 0.6767, 0.4541], ["Zn", 0.9957, 0.6952, 0.279], ["Ho", 0.5486, 0.5364, 0.4373], ["Ho", 0.1133, 0.0559, 0.3775], ["Zn", 0.7097, 0.6419, 0.7467], ["O", 0.8255, 0.5804, 0.7196], ["Ho", 0.0139, 0.2562, 0.2643], ["O", 0.3836, 0.7587, 0.3292], ["O", 0.0396, 0.9358, 0.676], ["Ho", 0.4301, 0.7267, 0.5709], ["O", 0.5219, 0.4167, 0.6188], ["O", 0.2388, 0.3589, 0.6139], ["Zn", 0.0161, 0.7304, 0.3866], ["Zn", 0.5919, 0.8004, 0.6794], ["O", 0.7339, 0.885, 0.3201], ["O", 0.4726, 0.4731, 0.2914], ["O", 0.0557, 0.0235, 0.5633], ["Ho", 0.8227, 0.0743, 0.3787], ["O", 0.7698, 0.479, 0.6058], ["Zn", 0.1747, 0.3372, 0.7641], ["O", 0.1949, 0.283, 0.2232], ["Zn", 0.8737, 0.2352, 0.4791], ["O", 0.4477, 0.985, 0.8443], ["O", 0.6987, 0.5976, 0.3732], ["Ho", 0.6603, 0.388, 0.6759], ["O", 0.8159, 0.3162, 0.8582], ["O", 0.9218, 0.0107, 0.8595], ["O", 0.9752, 0.1643, 0.7583], ["O", 0.931, 0.8671, 0.7743], ["O", 0.6205, 0.2075, 0.6138], ["O", 0.3015, 0.0756, 0.6299], ["O", 0.9278, 0.4325, 0.5155], ["O", 0.3999, 0.8691, 0.6417], ["Zn", 0.5648, 0.4798, 0.8492], ["O", 0.6354, 0.0486, 0.3495], ["O", 0.589, 0.7453, 0.4193], ["Zn", 0.3073, 0.9624, 0.8014], ["O", 0.1835, 0.8577, 0.522], ["O", 0.7884, 0.322, 0.7347], ["Zn", 0.6494, 0.1268, 0.7382], ["O", 0.2664, 0.2362, 0.3355], ["Zn", 0.2073, 0.1514, 0.265], ["Zn", 0.7984, 0.318, 0.5784], ["Ho", 0.9976, 0.4275, 0.3732], ["Zn", 0.517, 0.2954, 0.4871], ["H", 0.4947, 0.9419, 0.2201], ["H", 0.3065, 0.6111, 0.1916], ["H", 0.2052, 0.9547, 0.2254], ["H", 0.797, 0.182, 0.1884], ["H", 0.537, 0.6428, 0.8941], ["H", 0.8337, 0.3552, 0.8927], ["H", 0.2889, 0.6916, 0.8921], ["H", 0.6859, 0.8719, 0.897]]}, "definitions": "The barrier for holes is the channel's valence edge less the insulator's, and that for electrons is the insulator's conduction edge less the channel's. By our own rule, the glass's valence edge passes over one filled level for every 20 anions, which in oxides usually puts it 0.2 to 0.7 eV under the highest, and with nitrogen can put it further. Its conduction edge passes over up to as many empty levels that are spread over fewer than ten atoms.", "run_times": ["r²SCAN and HSE06 on the channel in our DFT code, 2 runs (3 to 12 atoms): 10 to 58 s each on 16 vCPUs (AMD EPYC).", "melt, quench and vibrations of the glass with PET-MAD, 6 runs (121 atoms): 2,553 to 4,402 s each on 4 vCPUs (AMD EPYC).", "r²SCAN relaxation of the glass in our DFT code, 6 runs (121 atoms): 184 to 1,174 s each on 16 vCPUs (AMD EPYC, Intel Xeon).", "levels of the glass in our DFT code, once with HSE06 and twice with dielectric-dependent PBE0, 6 runs (121 atoms): 358 to 782 s each on 16 vCPUs (AMD EPYC, Intel Xeon).", "melt and quench of the film with PET-MAD, 16 runs (155 atoms): 1,091 to 3,408 s each on 4 vCPUs (AMD EPYC, Intel Xeon).", "relaxation of the sheet on the film with PET-MAD and D3, 16 runs (191 atoms): 357 to 1,257 s each on 4 vCPUs (AMD EPYC).", "r²SCAN+rVV10 relaxation of the stack in our DFT code, 15 runs (191 atoms): 108 to 207 s each on 16 vCPUs (AMD EPYC, Intel Xeon).", "r²SCAN+rVV10 relaxation of the stack in our DFT code, with no result as it stopped with an error, 2 runs: 289 to 311 s each on 16 vCPUs (AMD EPYC)."]}